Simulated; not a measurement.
{"formula": "LaFe2SiC", "space_group": "Cmcm", "property": "orbital make-up of the electronic states", "method": {"name": "r²SCAN, with Löwdin's projections of the states", "program": "our DFT code", "known_error": "In our tests on 61 crystals, our DFT code and VASP agreed within 0.05 eV on a centre and 1 point on a share nine times in ten, but another choice of orbitals often changes a share by 10 to 60% of itself, and typically moves a centre by 0.1 eV, or by 0.3 for an early metal's d and 0.7 for a metal's p."}, "notes": ["Our DFT code projects the states on free atoms' orbitals, made orthogonal by Löwdin's method, and our own script averages over energy, so counts and shares are approximate.", "A shell's centre is the mean energy of the middle 80% of its filled states, over all its element's atoms, and its marks are the means around their 10% and 90% points. Its count includes its share of the bonds, so a formally empty shell has one too.", "Energies are from the Fermi level, and states are counted down to −12 eV, or −17 for La 5d, Si 3p and C 2p. A shell may have gaps between its marks, so its centre is a mean and needn't be a level. Weight in a distant band can pull a mark far out, and the centre too.", "Densities of states are of both spins, and are converged to about 5%, except beside narrow peaks and in dips. Those at the Fermi level are averaged over about 0.1 eV, so beside a steep edge they take in its tail.", "The rest of the states lies in shells that aren't named, such as most elements' outer s, or in no orbital, as between the atoms. Most metals' empty p shells aren't projected on, so their neighbours' counts and shares take in part of that weight.", "The d shell of La is wide enough to take in part of the neighbours' states, so its weight in the filled states and at the Fermi level can be too high.", "The f shell of La is empty in the free atom, so its count is mixed in from other states, and its weight in the filled states and at the Fermi level depends much on the projection.", "The remaining notes are on the crystal's structure and ground state.", "r²SCAN puts the magnetic metals Cr, Fe and Co too low in energy beside many of their compounds, so one that has been made can seem unstable, most of all where that element is among its competing phases.", "r²SCAN can give a metal moments that are too large, or that the real one lacks, and can choose the wrong order."], "structure": {"cell": {"a": 3.931, "b": 10.832, "c": 7.089}, "sites": [["La", "4c", 0, 0.4552, 0.25], ["Fe", "8f", 0, 0.1682, 0.0613], ["Si", "4c", 0, 0.7337, 0.25], ["C", "4a", 0, 0, 0]], "relaxed_in": "r²SCAN", "starting_structure": "a calculated one from the Alexandria database"}, "values": {"filled_shells": {"La 5d": {"electrons_per_atom": 2.3, "centre_eV": null, "lower_mark_eV": null, "upper_mark_eV": -0.6}, "La 4f": {"electrons_per_atom": 0.2, "centre_eV": -2.1, "lower_mark_eV": -6.5, "upper_mark_eV": -0.4}, "Fe 3d": {"electrons_per_atom": 6.7, "centre_eV": -2.72, "lower_mark_eV": -4.5, "upper_mark_eV": -0.8}, "Si 3p": {"electrons_per_atom": 3.1, "centre_eV": -3.24, "lower_mark_eV": -5.8, "upper_mark_eV": -1.0}, "C 2p": {"electrons_per_atom": 3.3, "centre_eV": -2.92, "lower_mark_eV": -5.9, "upper_mark_eV": -0.9}}, "states_at_the_fermi_level_per_eV_per_atom": 0.39, "mean_states_per_eV_per_atom_in_ranges_from_the_fermi_level": {"−1.5 to 0 eV": 0.75, "−0.3 to 0 eV": 0.46, "0 to 0.3 eV": 0.45, "0 to 1.5 eV": 0.63}, "shares_at_the_fermi_level_percent": {"Fe 3d": 57, "La 5d": 16, "Si 3p": 11, "C 2p": 8, "La 4f": 2, "the rest": 6}, "states_at_the_fermi_level_per_eV_per_atom_of_its_element": {"La 5d": 0.3, "La 4f": 0.045, "Fe 3d": 0.56, "Si 3p": 0.22, "C 2p": 0.15}}, "ground_state": {"method": "r²SCAN", "program": "our DFT code", "energy_above_hull_meV_per_atom": 82, "magnetic_order": "antiferromagnetic"}, "notes_on_the_results": {"notes": ["Part of La 5d lies far down, among the s bands, which pull its lower mark down to −9.5 eV, and can pull its centre too, which comes out at −3.27 eV, so neither is given as a value.", "Within 1.5 eV of the Fermi level the density of states, per eV and atom and averaged over about 0.1 eV, is highest (1.20) at −1.25 eV. Within 1.5 eV of the Fermi level it is lowest (0.38) at +0.05 eV.", "The remaining notes are on the crystal's structure and ground state.", "Another structure of this formula, one built by analogy with a form of SmFe₂SiC, in space group Cmcm too, with much the same sites, lies 8 meV per atom below the crystal."]}, "run_times": {"this_property": ["Our DFT code, r²SCAN single point with density of states (20 atoms, 180 k-points, 1,020-point k-mesh for the density of states, spin-polarised): 87 s on 16 vCPUs (AMD EPYC)."]}}